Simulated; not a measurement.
{"formula": "Al4TiO8", "space_group": "C2/m", "property": "quasiparticle band gap", "method": {"name": "G₀W₀ from r²SCAN with the DFT code's correction for the incomplete basis, without phonons or spin–orbit coupling", "program": "The DFT code, with the basis correction from", "known_error": "In our tests on 28 compounds of Ti, V or Cr, G₀W₀ from r²SCAN with the basis correction and the self-energy's diagonal alone missed 9 measured band gaps by 0.3 eV on average (by 6% in the median) and by 0.9 at worst, and was too wide in 7 and too narrow in 2. It lay from 0.27 eV below to 2.61 eV above the 19 measured optical gaps, which excitons can lower, and differed from them by 32% in the median. Spin–orbit coupling was included in 24 of those tests."}, "notes": ["Excitons absorb light below this gap: by some tens of meV in a covalent semiconductor, by up to several tenths of an eV in an oxide, and by 1 to 4 eV where molecular ions or separate groups, such as NO₂⁻ or VO₄³⁻, hold them.", "Coordinates of k are in the reciprocal axes of the conventional cell."], "structure": {"cell": {"a": 11.724, "b": 2.935, "c": 9.248, "beta": 123.82}, "sites": [["Al", "4i", 0.238, 0, 0.6323], ["Al", "4i", 0.4631, 0, 0.2892], ["Ti", "2a", 0, 0, 0], ["O", "4i", 0.1047, 0, 0.6846], ["O", "4i", 0.1702, 0, 0.2259], ["O", "4i", 0.3564, 0, 0.5435], ["O", "4i", 0.439, 0, 0.0834]], "relaxed_in": "r²SCAN", "starting_structure": "a calculated one, made by putting other elements into a structure from the Materials Project or the Crystallography Open Database and relaxing it with the learned potential PET-OMat"}, "values": {"band_gap_eV": 4.97, "gap_type": "indirect, but nearly direct", "valence_top_at": "near k = (0.4, 0, −0.15)", "conduction_bottom_at": "zone-boundary point k = (1, 0, 0)", "least_direct_gap_eV": 5.0, "least_direct_gap_at": "near k = (0.56, 0, −0.18)", "numerical_error_eV": 0.25, "quasiparticle_weight_at_valence_top": 0.77, "quasiparticle_weight_at_conduction_bottom": 0.76, "gap_between_the_same_states_in_r²SCAN_eV": 2.91, "gap_between_the_same_states_with_bare_exchange_eV": null}, "ground_state": {"method": "r²SCAN", "program": "dft", "energy_above_hull_meV_per_atom": 21, "band_gap_eV": 2.91, "magnetic_order": "none"}, "notes_on_the_results": {"notes": ["Other k-points, in another valley or along a flat band, lie so near an edge in energy that whether the gap is direct is too close to tell. Taken at face value, the valence band is 0.03 eV lower at a point near k = (0.83, 0.06, −0.33) than at a point near k = (0.4, 0, −0.15), and the conduction band is 0.01 eV higher at the zone-boundary point k = (1, 0, −0.5) than at the zone-boundary point k = (1, 0, 0).", "On 54 k-points, with the screening and the empty bands cut off at 100 eV, G₀W₀'s gap is an unconverged 5.05 eV between the final edge states. Extrapolating the mesh, from 24 and 54 points, changes that by 0.00 eV. The DFT code's own correction for the incomplete basis, taken from two further runs on that finer mesh, one without it and one with it and with the program's own choice of bands and screening cutoff, changes it by −0.08 eV. An edge lies between the mesh's points, where the correction is interpolated. The numerical error is about ±0.25 eV, mostly from the basis. The basis's share of that error isn't measured for this crystal, but is taken as 40% of the correction, and at least 0.25 eV.", "An edge lies at a k-point that only the coarser mesh has, so the gap with bare exchange isn't given.", "The compact d levels of Ti converge very slowly with the basis in GW, so where they form a band edge, the gap rests on the DFT code's correction for that basis, and may be off by a few tenths of an eV. Its accuracy isn't established for Ti, where the error may be larger.", "As is usual, this G₀W₀ takes only the self-energy's diagonal, and linearises the quasiparticle equation. The weights Z are from the runs without the basis correction.", "The DFT code gives the quasiparticle levels and their correction for the basis, and our own scripts extrapolate them in k-points and interpolate them onto a denser mesh of k-points."]}, "run_times": {"this_property": ["G₀W₀@r²SCAN quasiparticle energies with their ground state (13 atoms, 24 k-points, 336 bands, 100 eV screening cutoff): 19 s on 4 vCPUs (AMD EPYC).", "G₀W₀@r²SCAN quasiparticle energies with their ground state (13 atoms, 54 k-points, 336 bands, 100 eV screening cutoff): 14 s on 16 vCPUs (AMD EPYC).", "r²SCAN single point with band energies (13 atoms, 80 k-points, bands at 24 k-points): 8 s on 4 vCPUs (AMD EPYC).", "G₀W₀@r²SCAN quasiparticle energies without the basis correction, with their ground state (13 atoms, 54 k-points, 336 bands, 100 eV screening cutoff): 3.3 min on 4 vCPUs (Intel Xeon).", "G₀W₀@r²SCAN quasiparticle energies with the basis correction, with their ground state (13 atoms, 54 k-points, 226 bands, 100 eV screening cutoff): 3.2 min on 4 vCPUs (Intel Xeon).", "Together these used 32 vCPU-minutes."]}}